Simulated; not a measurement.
{"formula": "Bi4V2O11", "space_group": "P-1", "property": "point defect", "of": {"defect": "interstitial Bi"}, "method": {"name": "HSE06 supercell at one k-point, with the atoms held where r²SCAN left them after a search in PBEsol, and corrected for its size", "program": "VASP 6.6.1, with our DFT code for the band gap and the permittivities, and pydefect 0.10.1 for the correction"}, "notes": ["Charges from +3 to +1 were calculated, in a supercell of 68 atoms whose images lie 10.1 Å apart. There, at one mean-value k-point, away from Γ, VASP relaxed twelve defect structures with PBEsol, and then, with r²SCAN, the best at each charge that the defect held. A relaxation stops, often at its first step in the second functional, once it is predicted to gain under 4 meV more in the first or 8 meV in the second, and that gain is counted. One that runs out of steps may have up to 50 meV left. The size correction (after Kumagai and Oba) uses a static permittivity of 26 to 53 by axis.", "The search stops at a charge of +3, though the defect has more electrons to lose. So a level may be missing where the Fermi level is low.", "Each charge's spin was chosen at a k-point that splits degenerate levels, and in PBEsol unless another came close there, so a higher one may be the true one. Only its likeliest places were calculated, so a lower one may have been missed. Only the nearest neighbours are listed, so longer bonds may be left out.", "In such a compound of Bi and V, HSE06's gap may be too wide as well as too narrow, and the levels' depths err with it."], "caution": "Some of these results are doubtful; see the notes after them.", "structure": {"cell": {"a": 5.675, "b": 5.665, "c": 8.167, "alpha": 72.41, "beta": 86.84, "gamma": 85.68}, "sites": [["Bi", "2i", 0.2508, 0.4685, 0.6642], ["Bi", "2i", 0.2617, 0.085, 0.346], ["V", "2i", 0.2283, 0.7528, 0.0264], ["O", "1a", 0, 0, 0], ["O", "2i", 0.0168, 0.7629, 0.4939], ["O", "2i", 0.1142, 0.4876, 0.1516], ["O", "2i", 0.3386, 0.7291, 0.8324], ["O", "2i", 0.4376, 0.8053, 0.1438], ["O", "2i", 0.4877, 0.2574, 0.4879]], "relaxed_in": "r²SCAN", "starting_structure": "a calculated one from the Alexandria database"}, "values": {"host_band_gap_eV": 3.3, "stable_charges": [3, 2, 1, 0], "further_charges_may_be_stable": true, "transition_levels": [{"charges": "+3/+2", "above_valence_band_eV": 2.13, "below_conduction_band_eV": 1.17}, {"charges": "+2/+1", "above_valence_band_eV": 3.12, "below_conduction_band_eV": 0.18}, {"charges": "+1/0", "above_valence_band_eV": null, "below_conduction_band_eV": null}]}, "ground_state": {"method": "r²SCAN", "program": "our DFT code", "energy_above_hull_meV_per_atom": 11, "magnetic_order": "none"}, "notes_on_the_results": {"notes": ["VASP then ran HSE06 on three of the defect's structures and on the perfect cell, with the atoms held. Those are the states that were stable in r²SCAN or might become so, and the hybrid hasn't tested any other charge. The valence-band top is the perfect cell's highest level, moved by r²SCAN's step from its k-point to the true top, and the gap of 3.3 eV is HSE06's by our DFT code. These values leave out spin–orbit coupling, which narrows the ground state's gap by 0.08 eV.", "As the Fermi level rises through the gap, the defect's charge goes from +3 to +2, then +1, then 0. (+3/+2) lies 2.13 eV above the valence-band top and 1.17 eV below the conduction-band bottom. (+2/+1) lies 3.12 eV above the valence-band top and 0.18 eV below the conduction-band bottom. (+1/0) isn't settled: at a charge of 0, its electron might trap itself in so polar a crystal, and no distortion that would trap it was calculated. It isn't known whether the defect can turn negative.", "Counting from the valence-band top, the study from r²SCAN's energies, in the same gap, has (+3/+2) at 2.33 eV; (+2/+1) at 2.71 eV; (+1/0) not settled.", "At a charge of +3, it has 7 O at 2.29 to 2.70 Å. At a charge of +2, with one unpaired electron and 85% of the atoms' spin on one V, it has 7 O at 2.27 to 2.64 Å. At a charge of +1, it has 6 O at 2.30 to 2.70 Å, and one Bi atom has moved 0.8 Å away from it.", "At a charge of +2, HSE06 leaves a force of 0.8 eV/Å, net of any in the perfect cell, on an atom, so that state might gain up to some tenths of an eV by relaxing.", "The remaining notes are on the crystal's structure and ground state.", "Such an estimate is often off by about 10 meV per atom. The estimate rests on a structure that a learned potential relaxed, and DFT didn't.", "Another structure of this formula, one from the Materials Project in space group P2_1/c, lies 5 meV per atom below the crystal.", "Without spin–orbit coupling, a wide gap in r²SCAN of an oxide of Bi is typically within about 10% of the measured edge of absorption."], "on_the_method": {"known_error": "This sort of defect wasn't checked systematically, but donors' levels deeper than 0.1 eV were 0.3 eV from measured ones on average, and anion vacancies' 0.5 eV."}}, "run_times": {"this_property": ["Our DFT code, r²SCAN single point (17 atoms, 48 k-points): 12 s on 4 vCPUs (AMD EPYC).", "Our DFT code, HSE06 single point with band energies (17 atoms, 48 k-points, bands at 2 k-points): 2.3 min on 16 vCPUs (AMD EPYC).", "Our DFT code, r²SCAN single point with band energies (17 atoms, 80 k-points, bands at 4 k-points): 10 s on 16 vCPUs (AMD EPYC).", "Our DFT code, r²SCAN DFPT Γ-point phonons, permittivity and Born charges with their ground state (17 atoms, 72 k-points, further k-points of its own for the field's response): 67 s on 16 vCPUs (AMD EPYC).", "Our DFT code, r²SCAN DFPT Γ-point phonons with their ground state (17 atoms, 280 k-points): 4.5 min on 16 vCPUs (AMD EPYC).", "pydefect, finite-size charge corrections, 18 runs: 2 to 3 s each on 4 vCPUs (AMD EPYC), summing to 39 s.", "Its runs, timed or not, include those on the perfect crystal, and the semilocal search for the defect's structures."]}}